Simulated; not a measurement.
{"formula": "SrFe3O(PO4)3", "space_group": "P2_1/m", "property": "orbital make-up of the electronic states", "method": {"name": "r²SCAN+U (U = 2.5 eV on Fe), with Löwdin's projections of the states", "program": "our DFT code", "known_error": "In our tests on eleven compounds of Cr to Ni, VASP's U, which acts on other orbitals than our DFT code's, gave the d states 1 to 9 points more of the valence edge, in one made the lowest empty state another band's, and moved the d states' centre up by up to 0.4 eV and the anion's p down by up to 0.6 in the five where those were compared, while another choice of orbitals often changes a share by 10 to 60% of itself."}, "notes": ["Our DFT code projects the states on free atoms' orbitals, made orthogonal by Löwdin's method, and our own script averages over energy, so counts and shares are approximate.", "A shell's centre is the mean energy of the middle 80% of its filled states, over all its element's atoms, and its marks are the means around their 10% and 90% points. Its count includes its share of the bonds, so a formally empty shell has one too.", "What a shell has below the lowest energy that is counted, as in the 2s bands of N, O and F, is left out, so its count can be short.", "Energies are from the valence-band top, and states are counted down to −12 eV. A shell may have gaps between its marks, so its centre is a mean and needn't be a level. Weight in a distant band can pull a mark far out, and the centre too.", "The U lowers the filled states of the shell that it acts on and raises the empty ones, so these figures depend on its size.", "The shares of the highest filled and the lowest empty state are means over any states that are degenerate with them. Those within 0.3 eV can differ, since a flatter band nearby can outweigh that state.", "The rest of the states lies in shells that aren't named, such as most elements' outer s, or in no orbital, as between the atoms. Most metals' empty p shells aren't projected on, so their neighbours' counts and shares take in part of that weight.", "The empty d shell of Sr is projected on for the shares, and not for the counts.", "The d shell of Sr is wide enough to take in part of the neighbours' states, so its weight in the filled states can be too high.", "The remaining notes are on the crystal's structure and ground state.", "In our tests on oxides, the gap in r²SCAN with a U missed measured ones by 0.5 eV on average, and was about as often too wide as too narrow.", "r²SCAN+U can choose the wrong magnetic order, or give one to a crystal that really has none."], "caution": "The crystal's structure or ground state is in some doubt; see the notes after the results.", "structure": {"cell": {"a": 7.594, "b": 6.377, "c": 10.347, "beta": 99.67}, "sites": [["Sr", "2e", 0.3326, 0.25, 0.7983], ["Fe", "2a", 0, 0, 0], ["Fe", "2e", 0.3474, 0.25, 0.1974], ["Fe", "2e", 0.7883, 0.25, 0.44], ["P", "2e", 0.2156, 0.25, 0.4807], ["P", "2e", 0.6857, 0.25, 0.1148], ["P", "2e", 0.7453, 0.25, 0.7626], ["O", "2e", 0.0236, 0.25, 0.4042], ["O", "2e", 0.1228, 0.25, 0.0904], ["O", "2e", 0.3475, 0.25, 0.3861], ["O", "2e", 0.494, 0.25, 0.0395], ["O", "2e", 0.6497, 0.25, 0.2584], ["O", "2e", 0.7973, 0.25, 0.6271], ["O", "2e", 0.9215, 0.25, 0.8662], ["O", "4f", 0.2097, 0.5527, 0.9097], ["O", "4f", 0.2467, 0.0594, 0.5745], ["O", "4f", 0.3686, 0.5613, 0.2119]], "relaxed_in": "r²SCAN+U (U = 2.5 eV on Fe)", "starting_structure": "a measured one from the Crystallography Open Database"}, "values": {"filled_shells": {"Fe 3d": {"electrons_per_atom": 5.6, "centre_eV": -5.73, "lower_mark_eV": -7.5, "upper_mark_eV": -1.9}, "P 3p": {"electrons_per_atom": 1.0, "centre_eV": -5.28, "lower_mark_eV": -7.0, "upper_mark_eV": -2.7}, "O 2p": {"electrons_per_atom": 5.1, "centre_eV": -3.03, "lower_mark_eV": -6.8, "upper_mark_eV": -0.7}}, "shares_within_0.3_eV_of_the_valence_band_top_percent": {"O 2p": 87, "Fe 3d": 10, "the rest": 2}, "shares_within_0.3_eV_of_the_conduction_band_bottom_percent": {"Fe 3d": 92, "O 2p": 6, "the rest": 1}, "shares_of_the_highest_filled_state_percent": {"O 2p": 80, "Fe 3d": 17, "the rest": 3}, "shares_of_the_lowest_empty_state_percent": {"Fe 3d": 92, "O 2p": 4, "the rest": 3}, "other_spins_edge_below_the_valence_band_top_eV": 0.08, "other_spins_edge_above_the_conduction_band_bottom_eV": 0.65, "top_and_bottom_have_opposite_spins": true}, "ground_state": {"method": "r²SCAN+U", "program": "our DFT code", "energy_above_hull_meV_per_atom": 0, "magnetic_order": "ferrimagnetic", "kind_of_order_is_decided_in_this_method": false}, "notes_on_the_results": {"notes": ["The remaining notes are on the crystal's structure and ground state.", "The magnetic order is undecided, since the lowest states are too close to rank with confidence."]}, "run_times": {"this_property": ["Our DFT code, r²SCAN+U single point with density of states, 2 runs (40 atoms, 48 k-points, 432-point k-mesh for the density of states, spin-polarised): 6.2 to 14 min each on 16 vCPUs (AMD EPYC).", "Of these, the runs added for the analysis of the shells (methods run: r²SCAN+U) used 99 vCPU-minutes.", "Of these, the runs added for the analysis of the band edges (methods run: r²SCAN+U) used 3.6 vCPU-hours.", "A calculation may also rest on runs that weren't added for it."]}}